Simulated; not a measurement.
{"formula": "Ru2InGe", "space_group": "P4/mmm", "property": "relaxed structure and formation energy", "method": {"name": "r²SCAN", "program": "dft", "known_error": "On alloys and other crystals with few anions or none in our tests, it missed measured formation enthalpies by 0.05 eV per atom and volumes by 1.5% on average. Its competing phases and elements may have used any of our builds. Put on one zero, their energies agreed within 0.13 meV per atom in nine of ten, but about one magnetic run in fifty ended in another state."}, "notes": ["A learned potential took the relaxation's first steps, and DFT finished it. No distortion of lower symmetry was looked for, except any that an order of spins or orbitals brings, so the crystal may be unstable against one.", "The hull is built from a list of measured and predicted phases of these elements, in the same method. Most of those were relaxed by a learned potential and then loosely by DFT, which in a few left the potential's cell as it was.", "In our tests the cohesive energies of 22 transition metals missed by 0.4 eV per atom on average, and a compound carries its elements' errors in proportion.", "The states at the Fermi level are averaged over about 0.1 eV.", "Our list of phases has no other structure of this formula, so none was compared."], "structure": {"cell": {"a": 3.065, "c": 6.375}, "sites": [["Ru", "2g", 0, 0, 0.2778], ["In", "1c", 0.5, 0.5, 0], ["Ge", "1d", 0.5, 0.5, 0.5]], "relaxed_in": "r²SCAN", "before_relaxation": {"source": "a calculated one from the Alexandria database", "space_group": "P4/mmm", "cell": {"a": 3.093, "c": 6.458}, "sites": [["Ru", "2g", 0, 0, 0.2788], ["In", "1c", 0.5, 0.5, 0], ["Ge", "1d", 0.5, 0.5, 0.5]]}}, "values": {"formation_energy_eV_per_atom": -0.131, "energy_above_hull_meV_per_atom": 86, "cohesive_energy_eV_per_atom": 4.85, "band_gap_eV": 0.0, "states_at_fermi_level_per_eV_per_atom": 0.37, "unenhanced_sommerfeld_coefficient_mJ_per_K2_per_mol_of_atoms": 0.88, "density_g_per_cm3": 10.8, "volume_Å3_per_atom": 14.98, "magnetic_order": "none", "dimensions_of_bonding": 3, "is_polar": false, "nearest_neighbours_Å": {"Ru–Ge": 2.59, "Ru–In": 2.8}, "neighbours": {"Ru": "4 Ge at 2.59 Å, 4 In at 2.80 Å and 5 Ru (1 at 2.83 and 4 at 3.07 Å)", "In": "8 Ru at 2.80 Å, 4 In at 3.07 Å and 2 Ge at 3.19 Å", "Ge": "8 Ru at 2.59 Å, 4 Ge at 3.07 Å and 2 In at 3.19 Å"}, "lowest_mixture_of_other_formulas": [{"formula": "Ru2Ge3", "space_group": "Pbcn", "share_of_atoms": 0.417, "formation_energy_eV_per_atom": -0.326, "structure_is_from": "the Materials Project"}, {"formula": "RuIn3", "space_group": "P4_2/mnm", "share_of_atoms": 0.333, "formation_energy_eV_per_atom": -0.243, "structure_is_from": "the Materials Project"}, {"formula": "Ru", "share_of_atoms": 0.25}], "energy_above_that_mixture_meV_per_atom": 86}, "notes_on_the_results": {"notes": ["The formation energy is relative to hcp Ru, tetragonal In and diamond Ge.", "No lower state came from starting with parallel spins."]}, "run_times": {"relaxation_and_ground_state": ["The learned potential PET-MAD, first guess at the structure, which DFT may not use (4 atoms): 11 s on 4 vCPUs (AMD EPYC).", "r²SCAN single point, 4 runs (4 atoms): from 7 s (144 k-points, spin-polarised) to 10 s (512 k-points, spin-polarised, light settings) on 4 vCPUs (Intel Xeon), summing to 31 s.", "r²SCAN relaxation (4 atoms, 576 k-points, 6 steps): 13 s on 4 vCPUs (Intel Xeon).", "r²SCAN relaxation (4 atoms, 3,388 k-points, 5 steps): 13 s on 16 vCPUs (Intel Xeon).", "r²SCAN single point with band energies (4 atoms, 726 k-points, bands at 306 k-points): 9 s on 4 vCPUs (Intel Xeon).", "Together these used 7.7 vCPU-minutes."]}}